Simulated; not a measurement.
{"formula": "HfO2", "space_group": "Fm-3m", "property": "surface energy and band edges", "of": {"face": "(3 3 1)", "termination": "O, with Hf at 0.29 Å beneath it as cut"}, "method": {"name": "r²SCAN on a slab, with HSE06 for the band edges that are marked so", "program": "dft", "known_error": "In our tests on ten faces, ionisation energies were on average 0.4 eV off in HSE06 and 0.8 in r²SCAN, and up to 1.1 and 1.7 too low (MgO), and seven faces' affinities 0.3 and 0.4 eV off on average, and up to 0.9 and 1.2; the surface energy is untested."}, "notes": ["The cut breaks 21.5 Hf–O (2.19 Å) bonds per nm², for the two new faces together.", "The slab is bare and stoichiometric. A learned potential (PET-OMat) chose its cut and starting positions, from which r²SCAN relaxed it, with its middle held. A reconstruction may have been missed.", "The values leave out spin–orbit coupling.", "The remaining notes are on the crystal's structure and ground state.", "The gap in r²SCAN is typically 20 to 30% too narrow, by our tests."], "structure": {"cell": {"a": 5.058}, "sites": [["Hf", "4a", 0, 0, 0], ["O", "8c", 0.25, 0.25, 0.25]], "relaxed_in": "r²SCAN", "starting_structure": "a calculated one from the Materials Project", "slab": {"atoms": 45, "thickness_A": 17.4, "surface_cell": {"a": 3.58, "b": 8.0, "gamma": 77.1}}}, "values": {"surface_energy_J_per_m2": 1.29, "ionisation_energy_eV": 6.13, "electron_affinity_eV": 1.82, "ionisation_energy_hse06_eV": 6.77, "electron_affinity_hse06_eV": 1.36, "gap_at_face_eV": 4.3, "tensile_surface_stress_averaged_over_directions_N_per_m": 3.2, "outer_atoms_move_out_from_slab_middle_A": {"O": 0.01}}, "measured": ["Measured on HfO2 (phase not stated): electron affinity 2.7 eV.", "Measured on HfO2 (phase not stated): electron affinity 2.5 eV."], "ground_state": {"method": "r²SCAN", "program": "dft", "energy_above_hull_meV_per_atom": 81, "magnetic_order": "none"}, "notes_on_the_results": {"notes": ["The remaining notes are on the crystal's structure and ground state.", "The crystal lies 81 meV per atom above another structure of this formula, a measured one (COD 1528988) in space group P2_1/c."]}, "run_times": {"this_property": ["The learned potential PET-OMat, first guess at the structure, which DFT may not use (3 atoms): 10 s on 4 vCPUs (AMD EPYC).", "The learned potential PET-OMat, screening and relaxations of candidate slabs, 3 runs (at most 128 atoms): from 43 s (1 face) to 2.2 min (7 faces) on 16 vCPUs (AMD EPYC), summing to 4.5 min.", "r²SCAN relaxation in a fixed cell, 2 runs (25 k-points, cell with vacuum): 11 s (21 atoms, 2 steps) and 12 s (15 atoms, 4 steps) on 4 vCPUs (AMD EPYC).", "r²SCAN relaxation in a fixed cell, 4 runs (cell with vacuum): from 15 s (30 atoms, 15 k-points, 5 steps) to 30 s (45 atoms, 10 k-points, 7 steps) on 16 vCPUs (AMD EPYC), summing to 87 s.", "r²SCAN single point, 10 runs: from 5 s (3 atoms, 324 k-points) to 35 s (30 atoms, 18 k-points, cell with vacuum) on 4 vCPUs (AMD EPYC), summing to 2.5 min.", "r²SCAN single point, 2 runs (45 atoms, 18 k-points, cell with vacuum): 25 to 28 s each on 16 vCPUs (AMD EPYC).", "r²SCAN single point with band energies, 2 runs: 5 s (3 atoms, 6×6×6 k-mesh, bands at 1 k-point) and 22 s (21 atoms, 36 k-points, bands at 19 k-points, cell with vacuum) on 4 vCPUs (AMD EPYC).", "r²SCAN single point with band energies, 2 runs (45 atoms, 18 k-points, cell with vacuum): 41 s (bands at 31 k-points) and 44 s (bands at 28 k-points) on 16 vCPUs (AMD EPYC).", "HSE06 single point with band energies (3 atoms, 6×6×6 k-mesh, bands at 1 k-point): 8 s on 16 vCPUs (AMD EPYC).", "HSE06 single point, 3 runs (cell with vacuum): from 26 s (15 atoms, 16 k-points) to 7.3 min (30 atoms, 8 k-points) on 16 vCPUs (AMD EPYC), summing to 12 min.", "Together these used 5.7 vCPU-hours.", "These runs were for 3 cuts of its faces together."]}}